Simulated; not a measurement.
{"formula": "Bi2MgO6", "space_group": "P4_2/mnm", "property": "point defect", "of": {"defect": "W on Bi's site"}, "method": {"name": "DD-RSH-CAM supercell at one k-point, with the atoms held where r²SCAN left them after a search in PBEsol, and corrected for its size", "program": "VASP 6.6.1, with our DFT code for the band gap and the permittivities, and pydefect 0.10.1 for the correction", "known_error": "Seventeen donors' levels were 0.19 eV from measured ones on average, but the six deeper than 0.1 eV were 0.4 off and the worst 1.7."}, "notes": ["Those differ slightly, which adds to the error of any difference between the runs, and can by itself fail a check.", "Charges from +1 to −1 were calculated, in a supercell of 72 atoms whose images lie 9.7 Å apart. There, at one mean-value k-point, away from Γ, VASP relaxed eight defect structures with PBEsol, and then, with r²SCAN, the best at each charge that the defect held. A relaxation stops, often at its first step in the second functional, once it is predicted to gain under 4 meV more in the first or 8 meV in the second, and that gain is counted. One that runs out of steps may have up to 50 meV left. The size correction (after Kumagai and Oba) uses a static permittivity of 12.0 to 16.0 by axis, from our DFT code's perturbation theory with r²SCAN. That functional gives this crystal a direct gap of only 0.10 eV, so the permittivity is a rough one, from a coarse k-mesh that avoids the points of high symmetry.", "Only the nearest neighbours are listed, so longer bonds may be left out.", "In our tests on nine oxides of Zn, Cd or main-group metals, DD-RSH-CAM's gap was always wider than the measured one, by 0.7 eV on average. So this gap may be too wide, and levels may lie nearer one edge or both than is given.", "The remaining notes are on the crystal's structure and ground state.", "The ground state's two gaps alone don't show whether spin–orbit coupling has inverted the bands."], "caution": "Some of these results are doubtful; see the notes after them.", "structure": {"cell": {"a": 4.843, "c": 9.762}, "sites": [["Bi", "4e", 0, 0, 0.333], ["Mg", "2a", 0, 0, 0], ["O", "4f", 0.3035, 0.3035, 0], ["O", "8j", 0.3075, 0.3075, 0.3344]], "relaxed_in": "r²SCAN", "starting_structure": "a calculated one from the Materials Project"}, "values": {"host_band_gap_eV": 1.84, "stable_charges": [1, 0], "further_charges_may_be_stable": true, "transition_levels": [{"charges": "+1/0", "above_valence_band_eV": null, "below_conduction_band_eV": null}]}, "ground_state": {"method": "r²SCAN", "program": "our DFT code", "energy_above_hull_meV_per_atom": 14, "magnetic_order": "none"}, "notes_on_the_results": {"notes": ["VASP then ran DD-RSH-CAM on three of the defect's structures and on the perfect cell, with the atoms held. Those are the states that were stable in r²SCAN or might become so, and the hybrid hasn't tested any other charge. The valence-band top is the perfect cell's highest level, moved by r²SCAN's step from its k-point to the true top, and the gap of 1.8 eV is DD-RSH-CAM's by our DFT code. These values leave out spin–orbit coupling, which widens the ground state's gap by 0.04 eV. DD-RSH-CAM's share of exact exchange falls from 100% at short range to 17% at long range, which is the inverse of the crystal's electronic permittivity, and is half way between at 0.4 Å.", "As the Fermi level rises through the gap, the defect's charge goes from +1 to 0. (+1/0) isn't settled: at a charge of 0, not every starting structure settled in the search for a distortion that traps its electron. It isn't known whether the defect can turn negative.", "Counting from the valence-band top, the study from r²SCAN's energies, in HSE06's gap of 1.0 eV, has (+1/0) not settled.", "At a charge of +1, it has 6 O at 1.88 to 1.96 Å, where Bi had 6 O at 2.11 Å.", "In DD-RSH-CAM some of the charge is in a band at a charge of 0, so that state is left out.", "Where W has a partly filled d or f shell, its levels are less sure, since its structures and spins are r²SCAN's, and a hybrid too can misplace such a shell. At a charge of −1 the extra electrons spread widely from each of the search's usual starting structures that settled in PBEsol, whose conduction band lies too low. So four distorted starting structures were relaxed again at a k-point where that band lies 0.83 eV higher. None gave a settled structure with those electrons localised in the gap. A DX centre isn't ruled out.", "These further numbers aren't settled. A state at a charge of 0 isn't counted, since some of the charge is in a band. If it is counted, then by DD-RSH-CAM's own states, at +1, 0 and −1, (+1/0) lies 0.52 eV inside the conduction band. The energy of so spread an electron depends on the cell. At its one k-point, the perfect crystal's lowest empty level lies 0.84 eV above the conduction-band bottom, and the electron gains up to 0.31 eV by exchange with itself.", "In r²SCAN the crystal's bands meet or nearly do, so its step to the valence-band top is rough.", "The remaining notes are on the crystal's structure and ground state.", "In r²SCAN, a gap as narrow as this crystal's is often half the real one, or less."]}, "run_times": {"this_property": ["Our DFT code, r²SCAN DFPT permittivity and Born charges with their ground state (18 atoms, 192 k-points, further k-points of its own for the field's response): 2.1 min on 16 vCPUs (AMD EPYC).", "Our DFT code, RPA@r²SCAN dielectric matrix at one q-point with its ground state (18 atoms, 4 k-points, 955 empty bands, 150 eV screening cutoff): 23 s on 16 vCPUs (AMD EPYC).", "Our DFT code, DD-RSH-CAM single point (18 atoms, 64 k-points): 50 s on 16 vCPUs (AMD EPYC).", "Our DFT code, HSE06 single point (18 atoms, 64 k-points): 32 s on 16 vCPUs (AMD EPYC).", "Our DFT code, r²SCAN single point with band energies (18 atoms, 72 k-points, bands at 4 k-points): 19 s on 4 vCPUs (Intel Xeon).", "Our DFT code, r²SCAN DFPT permittivity and Born charges with their ground state (18 atoms, 75 k-points): 2.5 min on 16 vCPUs (AMD EPYC).", "Our DFT code, r²SCAN DFPT Γ-point phonons with their ground state (18 atoms, 75 k-points): 15 min on 16 vCPUs (AMD EPYC).", "pydefect, finite-size charge corrections, 10 runs: 2 to 3 s each on 4 vCPUs, summing to 28 s.", "Its runs, timed or not, include those on the perfect crystal, and the semilocal search for the defect's structures."]}}